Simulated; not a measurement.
{"material": "amorphous Hf₄₈La₃₇Al₁₅ oxide", "family": "amorphous high-κ oxides", "design": {"base": "Hf", "second": "La", "second_percent": 37, "third": "Al", "third_percent": 15, "fourth": null, "fourth_percent": 0, "nitrogen": 0}, "nominal_atomic_percent": {"Al": 5.47, "Hf": 17.52, "La": 13.5, "O": 63.5}, "method": "One cell of this glass, which learned potentials quenched from the melt and DFT then relaxed. One cell's values scatter about the glass's. Springs kept the hot anions from pairing. So fast a quench leaves more disorder than a real glass has, and the composition may really crystallise or unmix. VASP then calculated the cells in r²SCAN+rVV10 at one k-point, without spin. A cell counts as relaxed if no force is over 0.15 eV/Å. A learned potential proposes how the ions follow a strain or a field, and directions in which it slides are pinned. That can leave one cell's modulus a fifth too high. The moduli are Voigt's averages, an upper bound. Neighbours are counted within 1.32 times the cation's usual distance to its three nearest anions, and their means are over the cations. The mean bond length averages each kind of bond's median. The formation energy is from the elements' crystals and molecules, whose runs had their own cutoff and k-meshes, with no correction. The electrons' responses are plain r²SCAN's. The spectrum is of independent electrons on a finer mesh, with the empty bands raised by HSE06's shift. Tauc's line is fitted where α is 30,000 to 200,000 per cm, and no gap is given where it ends well below the cells' lowest transitions. The index is at 633 nm, from ε∞ in a finite field, with that spectrum's dispersion.", "check_against_measurements": {"summary": "Against measurements on dense films and bulk glasses of oxides and oxynitrides, this method's mean error, and its root-mean-square error in a change, were: density 1% low and 5% (45 cases); Young's modulus 18% low and 21% (29 cases); index 1% high and 3% (34 cases); dielectric constant κ 3% low and 37% (76 cases); Tauc gap 13% low and 23% (31 cases, and 1 with no value). Over amorphous materials of all sorts, they were 1% high and 2% for 50 bond lengths, and 1% high and 13% for 53 coordination numbers. No formation energy or thermal conductivity was compared.", "properties": {"density": {"bar": "met", "least_change_taken_as_resolved": "12%"}, "Young's modulus": {"bar": "missed, with an error in a change of 21% (23% among films), against a bar of 11% and 64% for predicting no change", "least_change_taken_as_resolved": "26%"}, "refractive index": {"bar": "missed, with an error in a change of 4.1% among films, against a bar of 3.5% and 19% for predicting no change", "least_change_taken_as_resolved": "7%"}, "dielectric constant κ": {"bar": "missed, with an error in a change of 37% (45% among films), against a bar of 15% and 90% for predicting no change", "least_change_taken_as_resolved": "57%"}, "Tauc gap": {"bar": "missed, with an error in a change of 23%, against a bar of 9% and 39% for predicting no change", "least_change_taken_as_resolved": "26%"}, "mean bond length": {"bar": "missed, with an error in a change of 2.7% among films, against a bar of 2% and 22% for predicting no change", "least_change_taken_as_resolved": "4%"}, "mean coordination number": {"bar": "missed, with an error in a change of 13% (15% among films), against a bar of 10% and 69% for predicting no change", "least_change_taken_as_resolved": "17%"}}}, "known_limit": "In the comparison with measurements, five of nine films with much La or Zr had a calculated κ of 1.6 to 1.8 times the measured one, though two of LaLuO₃ had a third too little. So a rise in κ that comes from adding either may not be real.", "atoms_in_the_cell": {"Al": 5, "Hf": 17, "La": 13, "O": 61}, "density_g_per_cm3": 7.43, "youngs_modulus_gpa": 103.18, "mean_coordination": 6.429, "mean_bond_length_angstrom": 2.258, "formation_energy_ev_per_atom": -3.684, "bulk_modulus_gpa": 81.167, "shear_modulus_gpa": 40.05, "failures": [], "structure_from_the_learned_potential": {"cubic_cell_side_angstrom": 11.117, "positions_angstrom": {"Al": [[2.412, 2.419, 7.831], [9.424, 1.709, 0.613], [7.545, 2.884, 2.613], [7.169, 6.46, 2.755], [7.195, 3.435, 7.621]], "Hf": [[8.303, 6.499, 8.689], [8.796, 0.639, 8.759], [6.867, 9.182, 7.877], [6.587, 0.695, 0.09], [4.722, 9.199, 10.523], [2.951, 5.946, 10.636], [3.012, 10.381, 2.207], [4.511, 4.824, 8.215], [0.751, 0.41, 6.467], [10.783, 6.208, 10.858], [0.958, 9.054, 0.313], [9.352, 4.755, 5.399], [0.804, 1.104, 3.016], [10.595, 3.867, 2.582], [3.691, 7.126, 2.504], [8.191, 8.197, 5.109], [3.858, 1.263, 4.624]], "La": [[10.63, 3.755, 8.48], [3.924, 3.103, 1.7], [0.235, 7.431, 3.304], [6.31, 10.292, 3.422], [5.744, 4.723, 4.818], [8.254, 8.692, 0.413], [8.538, 1.201, 5.409], [1.837, 4.785, 5.387], [5.027, 0.819, 8.021], [6.984, 4.481, 0.011], [11.012, 8.304, 7.461], [3.532, 7.887, 6.718], [1.369, 1.026, 10.51]], "O": [[10.748, 5.537, 1.59], [4.509, 0.617, 2.777], [0.803, 1.763, 8.074], [2.278, 0.067, 4.031], [4.286, 9.071, 3.02], [10.494, 8.038, 1.029], [10.878, 2.025, 1.527], [6.873, 7.768, 9.452], [8.675, 2.46, 7.747], [8.706, 3.202, 1.239], [9.389, 5.591, 7.253], [4.416, 4.479, 10.292], [10.196, 8.081, 5.193], [4.129, 7.474, 0.366], [7.875, 10.244, 9.703], [10.879, 5.308, 4.137], [0.367, 10.193, 9.956], [2.5, 6.614, 4.048], [7.157, 1.508, 3.607], [4.975, 0.115, 10.234], [4.043, 3.211, 4.115], [10.878, 0.797, 4.728], [7.128, 1.804, 9.653], [10.025, 1.698, 10.088], [6.737, 4.463, 2.607], [2.663, 1.543, 6.323], [4.459, 5.759, 6.401], [3.198, 1.761, 9.2], [6.151, 2.364, 1.131], [1.058, 4.862, 10.213], [6.122, 9.746, 0.785], [7.705, 8.217, 3.047], [10.917, 3.7, 6.202], [7.593, 3.788, 5.924], [9.085, 3.336, 3.791], [6.819, 4.93, 8.572], [6.284, 8.438, 6.083], [2.669, 4.101, 7.66], [9.198, 5.086, 10.012], [1.151, 3.088, 3.417], [5.198, 0.3, 5.557], [7.995, 6.125, 4.453], [2.433, 1.386, 1.542], [3.723, 6.597, 8.825], [8.514, 8.097, 7.306], [10.099, 11.028, 7.324], [8.408, 0.347, 0.997], [1.506, 6.83, 6.729], [7.584, 6.461, 1.015], [5.445, 6.546, 3.262], [3.086, 5.351, 1.487], [2.028, 8.386, 2.065], [1.394, 7.352, 10.451], [5.458, 3.081, 7.396], [1.597, 9.811, 6.786], [4.864, 9.338, 8.445], [2.953, 9.967, 0.139], [9.795, 7.532, 9.598], [0.799, 10.579, 1.778], [7.277, 0.025, 7.404], [8.174, 10.158, 4.826]]}}, "structure_relaxed_by_dft": {"cubic_cell_side_angstrom": 10.997, "positions_angstrom": {"Al": [[2.336, 2.276, 7.683], [9.181, 1.565, 0.627], [7.298, 2.637, 2.56], [7.07, 6.263, 2.694], [7.136, 3.174, 7.895]], "Hf": [[8.144, 6.429, 8.541], [9.388, 0.441, 8.761], [6.613, 9.049, 7.485], [6.488, 0.873, 0.05], [4.773, 9.054, 10.261], [2.888, 5.962, 10.417], [3.026, 10.291, 2.125], [4.392, 4.688, 8.06], [0.956, 0.212, 6.209], [10.614, 6.18, 10.702], [0.942, 9.047, 0.219], [9.3, 4.666, 5.405], [0.883, 1.156, 2.999], [10.289, 3.767, 2.488], [3.687, 7.085, 2.444], [8.083, 8.027, 4.971], [4.21, 1.248, 4.568]], "La": [[10.622, 3.729, 8.389], [3.762, 3.294, 1.774], [0.272, 7.278, 3.203], [6.36, 10.174, 3.251], [5.87, 4.403, 4.849], [8.167, 8.558, 0.406], [8.512, 1.236, 5.468], [1.9, 4.624, 5.231], [4.957, 0.817, 7.934], [6.824, 4.412, 0.001], [10.892, 8.05, 7.276], [3.474, 7.718, 6.349], [1.412, 1.138, 10.475]], "O": [[10.541, 5.451, 1.513], [4.558, 0.582, 2.688], [0.757, 1.521, 7.884], [2.402, 0.149, 4.013], [4.309, 8.984, 2.95], [10.411, 7.985, 0.996], [10.589, 1.831, 1.632], [6.728, 7.972, 9.298], [8.721, 2.137, 7.821], [8.576, 3.2, 1.139], [9.452, 5.645, 7.197], [4.241, 4.429, 10.168], [10.076, 7.97, 5.038], [4.141, 7.424, 0.298], [8.416, 0.165, 10.607], [10.703, 5.182, 4.031], [0.03, 10.253, 9.855], [2.511, 6.656, 4.027], [6.403, 1.977, 4.072], [4.992, 0.095, 10.073], [3.846, 3.224, 4.161], [10.788, 0.759, 4.65], [6.715, 2.256, 9.505], [10.147, 1.914, 10.07], [6.715, 4.389, 2.55], [2.82, 1.394, 6.257], [4.306, 5.482, 6.2], [3.142, 1.75, 9.097], [5.891, 2.458, 1.127], [1.039, 4.86, 10.072], [6.155, 9.714, 0.695], [7.657, 8.084, 2.939], [10.8, 3.529, 6.1], [7.713, 3.666, 6.21], [8.867, 3.151, 3.805], [6.675, 4.917, 8.485], [6.083, 8.155, 5.772], [2.497, 3.973, 7.576], [9.097, 5.048, 9.818], [1.125, 3.146, 3.199], [5.276, 0.03, 5.682], [7.901, 5.969, 4.405], [2.471, 1.429, 1.518], [3.723, 6.528, 8.618], [8.284, 7.918, 7.11], [10.194, 10.592, 7.077], [7.812, 0.931, 1.888], [1.439, 6.58, 6.58], [7.489, 6.424, 0.944], [5.36, 6.369, 3.195], [2.88, 5.429, 1.422], [2.023, 8.332, 1.939], [1.312, 7.377, 10.155], [5.417, 3.016, 7.209], [1.719, 9.454, 6.528], [4.692, 9.264, 8.194], [2.92, 9.896, 0.011], [9.533, 7.543, 9.515], [0.871, 10.518, 1.719], [7.502, 10.751, 7.986], [7.974, 10.045, 4.939]]}}, "run_times": ["melt and quench on the learned potential PET-MAD-S 1.6 (with VASP's single points, to correct its pressure), 6 runs (96 to 104 atoms): 7,357 to 12,151 s each on 4 vCPUs (AMD EPYC).", "r²SCAN+rVV10 relaxation in VASP, 6 runs (96 to 104 atoms): 621 to 2,194 s each on 16 vCPUs (AMD EPYC, Intel Xeon).", "r²SCAN response to a field in VASP, 4 runs (96 to 104 atoms): 1,416 to 3,282 s each on 16 vCPUs (AMD EPYC, Intel Xeon).", "r²SCAN+rVV10 force constants in VASP, 4 runs (96 to 104 atoms): 883 to 1,784 s each on 16 vCPUs (AMD EPYC, Intel Xeon).", "r²SCAN+rVV10 elastic constants in VASP, 6 runs (96 to 104 atoms): 1,589 to 5,209 s each on 16 vCPUs (AMD EPYC, Intel Xeon).", "HSE06 levels in VASP, 4 runs (96 to 104 atoms): 322 to 512 s each on 16 vCPUs (AMD EPYC, Intel Xeon).", "r²SCAN optical spectrum in VASP, 4 runs (96 to 104 atoms): 1,079 to 1,637 s each on 16 vCPUs (AMD EPYC, Intel Xeon)."]}